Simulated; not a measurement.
{"formula": "ZnMoF6", "space_group": "C2/m", "property": "relaxed structure and formation energy", "method": {"name": "r²SCAN+U+rVV10 (U = 2.7 eV on Mo)", "program": "dft", "known_error": "On oxides and halides with a U in our tests, it missed measured formation enthalpies by 0.03 eV per atom and volumes by 2% on average; but in 131 F-rich crystals, r²SCAN+rVV10, mostly without a U, made every volume smaller than the measured one, by 6% on average. Its competing phases and elements may have used any of our builds. Put on one zero, their energies agreed within 0.13 meV per atom in nine of ten, but about one magnetic run in fifty ended in another state."}, "notes": ["A learned potential took the relaxation's first steps, and DFT finished it. No distortion of lower symmetry was looked for, except any that an order of spins or orbitals brings, so the crystal may be unstable against one.", "The hull is built from a list of measured and predicted phases of these elements, in the same method. Most of those were relaxed by a learned potential and then loosely by DFT, which in a few left the potential's cell as it was.", "The energies of the metals with a U, and of O₂, F₂ and Cl₂, each have a shift that is fitted to measured formation enthalpies.", "In our tests on fluorides of Cr and Co, the method favoured the metal's higher valence by about 0.2 eV per metal atom, which bears on the energy above the hull.", "A label such as F1 counts that element's sites, in the structure's order.", "The formation energy is relative to hcp Zn, Mo's fitted energy and F₂'s fitted energy.", "Its gap is called direct or indirect in the zone of the magnetic cell, which is twice as large as the crystal's primitive cell and folds its bands.", "r²SCAN+U+rVV10 can choose the wrong magnetic order, or give one to a crystal that really has none."], "caution": "Some of these results are doubtful; see the notes after them.", "structure": {"cell": {"a": 5.061, "b": 8.109, "c": 5.062, "beta": 102.58}, "sites": [["Zn", "2a", 0, 0, 0], ["Mo", "2d", 0, 0.5, 0.5], ["F", "4i", 0.254, 0, 0.7446], ["F", "8j", 0.2446, 0.3474, 0.7452]], "relaxed_in": "r²SCAN+U+rVV10 (U = 2.7 eV on Mo)", "before_relaxation": {"source": "a calculated one from the Alexandria database", "space_group": "C2/m", "cell": {"a": 5.177, "b": 8.857, "c": 5.179, "beta": 102.9}, "sites": [["Zn", "2a", 0, 0, 0], ["Mo", "2d", 0, 0.5, 0.5], ["F", "4i", 0.2552, 0, 0.744], ["F", "8j", 0.2448, 0.3574, 0.7447]]}}, "values": {"formation_energy_eV_per_atom": -2.629, "energy_above_hull_meV_per_atom": 52, "band_gap_eV": 1.87, "gap_is_direct": true, "least_direct_gap_eV": 1.87, "density_g_per_cm3": 4.51, "volume_Å3_per_atom": 12.67, "magnetic_order": "antiferromagnetic", "kind_of_order_is_decided_in_this_method": true, "net_moment_μB_per_formula_unit": 0.0, "dimensions_of_bonding": 2, "is_polar": false, "nearest_neighbours_Å": {"Mo–F": 1.94, "Zn–F": 2.01}, "neighbours": {"Zn": "6 F (2 at 2.01 and 4 at 2.03 Å) [ZnF₆ octahedron, angles 75 to 105°]", "Mo": "6 F (2 at 1.94 and 4 at 1.98 Å) [MoF₆ octahedron, angles 77 to 103°]", "F1": "1 Mo at 1.94 Å and 1 Zn at 2.01 Å (Mo–F–Zn 180°)", "F2": "1 Mo at 1.98 Å and 1 Zn at 2.03 Å (Mo–F–Zn 104°)"}, "shortest_distances_of_other_pairs_Å": {"Zn–Mo": 3.17}, "lowest_mixture_of_other_formulas": [{"formula": "ZnMo2F12", "space_group": "P-1", "share_of_atoms": 0.469, "formation_energy_eV_per_atom": -2.618, "structure_is_by_analogy": true}, {"formula": "ZnF2", "space_group": "P4_2/mnm", "share_of_atoms": 0.281, "formation_energy_eV_per_atom": -2.6, "structure_is_from": "the Materials Project"}, {"formula": "MoF3", "space_group": "R-3c", "share_of_atoms": 0.25, "formation_energy_eV_per_atom": -2.793, "structure_is_from": "the Materials Project"}], "energy_above_that_mixture_meV_per_atom": 27}, "notes_on_the_results": {"notes": ["The lowest orders that were compared lie within 1 meV per magnetic atom of each other, so in this method the crystal would order only below about 10 K, if at all, unless other pairs of spins couple more strongly.", "Through its 6 F, Zn shares edges with 2 Mo, and corners with 2 Mo. Through its 6 F, Mo shares edges with 2 Zn, and corners with 2 Zn.", "The strongest bonds, judged by their lengths, form layers, and the shortest contact between those is F–F at 2.82 Å.", "The crystal lies 52 meV per atom above another structure of this formula, one from the Materials Project in space group R-3. That structure has a formation energy of −2.681 eV per atom and 12.7 Å³ per atom, and is listed with 8 atoms in its primitive cell. On its own mesh of k-points, that structure's gap is 1.9 eV in r²SCAN+U+rVV10 (a full calculation may find another magnetic order, and a gap that differs by about 1 eV).", "Occupations of the d shells' natural orbitals, out of 1 for each spin, with U = 2.7 eV on Mo: Mo, majority 0.97 × 2, 0.30, 0.28, 0.24 and minority 0.27, 0.26, 0.19, 0.13, 0.12.", "The electrons with a U may settle in several states, and this is the lowest that a search found in this cell.", "The gap in r²SCAN+U+rVV10 may be too narrow, but a U on Mo or W can also open a gap in a crystal that is really a metal."]}, "run_times": {"relaxation_and_ground_state": ["The learned potential PET-MAD, first guess at the structure, which DFT may not use (8 atoms): 12 s on 4 vCPUs (AMD EPYC).", "r²SCAN+U+rVV10 single point, 14 runs: from 4 s (8 atoms, 63 k-points, light settings) to 11 s (8 atoms, 192 k-points, spin-polarised, light settings) on 4 vCPUs, summing to 1.8 min.", "r²SCAN+U+rVV10 single point, 5 runs (16 atoms, spin-polarised, light settings): from 4 s (32 k-points) to 11 s (90 k-points) on 16 vCPUs, summing to 30 s.", "r²SCAN+U+rVV10 search for the lowest filling of the orbitals, 2 runs (spin-polarised, light settings): 10 s (16 atoms, 12 k-points) and 26 s (8 atoms, 3×3×3 k-mesh) on 4 vCPUs (Intel Xeon).", "r²SCAN+U+rVV10 relaxation, 6 runs (spin-polarised): from 9 s (8 atoms, 96 k-points, 8 steps) to 23 s (8 atoms, 378 k-points, 2 steps) on 16 vCPUs, summing to 76 s.", "r²SCAN+U+rVV10 single point with band energies, 2 runs (16 atoms, 192 k-points, spin-polarised): 8 s (bands at 86 k-points) and 13 s (bands at 18 k-points) on 16 vCPUs.", "Together these used 44 vCPU-minutes."]}}